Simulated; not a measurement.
{"formula": "Cu2HgSiTe3S", "space_group": "Cm", "property": "orbital make-up of the electronic states", "method": {"name": "r²SCAN+rVV10, with Löwdin's projections of the states", "program": "our DFT code", "known_error": "In our tests on 61 crystals, our DFT code and VASP agreed within 0.05 eV on a centre and 1 point on a share nine times in ten, but another choice of orbitals often changes a share by 10 to 60% of itself, and typically moves a centre by 0.1 eV, or by 0.3 for an early metal's d and 0.7 for a metal's p."}, "notes": ["Our DFT code projects the states on free atoms' orbitals, made orthogonal by Löwdin's method, and our own script averages over energy, so counts and shares are approximate.", "A shell's centre is the mean energy of the middle 80% of its filled states, over all its element's atoms, and its marks are the means around their 10% and 90% points. Its count includes its share of the bonds, so a formally empty shell has one too.", "Energies are from the valence-band top, and states are counted down to −12 eV, or −17 for Hg 5d, Si 3p, Te 5s, Te 5p and S 3p. A shell may have gaps between its marks, so its centre is a mean and needn't be a level. Weight in a distant band can pull a mark far out, and the centre too.", "The shares of the highest filled and the lowest empty state are means over any states that are degenerate with them. Those within 0.3 eV can differ, since a flatter band nearby can outweigh that state.", "These states are calculated without spin–orbit coupling, which would split Hg 5d and Te 5p, and could mix or swap the make-up of the band edges.", "The remaining notes are on the crystal's structure and ground state.", "The ground state's two gaps alone don't show whether spin–orbit coupling has inverted the bands.", "r²SCAN+rVV10 puts Cu's and Ag's filled d levels too high, so such a compound's gap is typically 0.6 to 1.1 eV too narrow, and can close."], "caution": "Some of these results are doubtful; see the notes after them.", "values": {"filled_shells": {"Cu 3d": {"electrons_per_atom": 9.8, "centre_eV": -2.33, "lower_mark_eV": -3.7, "upper_mark_eV": -1.2}, "Hg 5d": {"electrons_per_atom": 10.0, "centre_eV": -7.48, "lower_mark_eV": -7.8, "upper_mark_eV": -6.6}, "Si 3p": {"electrons_per_atom": 2.4, "centre_eV": null, "lower_mark_eV": null, "upper_mark_eV": -2.0}, "Te 5s": {"electrons_per_atom": 1.8, "centre_eV": -11.86, "lower_mark_eV": -12.9, "upper_mark_eV": -6.5}, "Te 5p": {"electrons_per_atom": 4.6, "centre_eV": -3.38, "lower_mark_eV": -6.4, "upper_mark_eV": -0.9}, "S 3p": {"electrons_per_atom": 4.8, "centre_eV": -4.48, "lower_mark_eV": -7.2, "upper_mark_eV": -1.4}}, "shares_within_0.3_eV_of_the_valence_band_top_percent": {"Te 5p": 51, "Cu 3d": 32, "S 3p": 11, "Hg 5d": 1, "Si 3p": 1, "Te 5s": 1, "the rest": 4}, "shares_within_0.3_eV_of_the_conduction_band_bottom_percent": {"Te 5p": 28, "Cu 3d": 6, "Te 5s": 6, "Si 3p": 6, "S 3p": 3, "the rest": 50}, "shares_of_the_highest_filled_state_percent": {"Te 5p": 52, "Cu 3d": 30, "S 3p": 12, "Te 5s": 1, "Hg 5d": 1, "the rest": 3}, "shares_of_the_lowest_empty_state_percent": {"Te 5p": 24, "Cu 3d": 7, "Te 5s": 6, "Si 3p": 6, "S 3p": 2, "the rest": 55}}, "structure": {"cell": {"a": 8.411, "b": 8.466, "c": 7.002, "beta": 125.91}, "sites": [["Cu", "4b", 0, 0.2233, 0], ["Hg", "2a", 0.5018, 0, 0.4775], ["Si", "2a", 0.0093, 0, 0.455], ["Te", "2a", 0.6353, 0, 0.1895], ["Te", "4b", 0.1296, 0.2261, 0.7465], ["S", "2a", 0.0992, 0, 0.2227]], "relaxed_in": "r²SCAN+rVV10", "starting_structure": "a calculated one from the Open Quantum Materials Database"}, "ground_state": {"method": "r²SCAN+rVV10", "program": "our DFT code", "energy_above_hull_meV_per_atom": 45, "magnetic_order": "none"}, "notes_on_the_results": {"notes": ["Part of Si 3p lies far down, among the s bands, which pull its lower mark down to −12.8 eV, and can pull its centre too, which comes out at −5.99 eV, so neither is given as a value.", "The rest of the states lies in shells that aren't named, such as most elements' outer s, or in no orbital, as between the atoms. At the conduction-band bottom it is so large that the named shells are a poor description. Most metals' empty p shells aren't projected on, so their neighbours' counts and shares take in part of that weight."]}, "run_times": {"this_property": ["Our DFT code, r²SCAN+rVV10 single point with density of states (8 atoms, 180 k-points, 1,210-point k-mesh for the density of states): 30 s on 16 vCPUs (AMD EPYC)."]}}